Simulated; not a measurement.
{"formula": "LaBiO2Se", "space_group": "P2_1/m", "property": "elastic stiffness", "method": {"name": "r²SCAN, from the stresses under strains of about 1% with the atoms relaxed, at 0 K", "program": "dft", "known_error": "In our tests of r²SCAN on semiconductors and insulators without moments, the bulk modulus was typically 6% from the measured one (167 crystals), and the shear modulus 4%, mostly too high (57)."}, "notes": ["The constants are the independent ones, in Voigt's notation, with x along a and y in the plane of a and b.", "The first three moduli are a polycrystal's, as Hill's means of Reuss's and Voigt's bounds, and they give the sound speeds and the Debye temperature. The hydrostatic bulk modulus is a single crystal's, in the limit of zero pressure. The minimum conductivity is Cahill's estimate of what vibrations alone would carry in the same solid fully disordered, at high temperature, and isn't the crystal's.", "An elastically stable crystal can still have unstable vibrations.", "The values leave out spin–orbit coupling.", "The remaining notes are on the crystal's structure and ground state.", "Without spin–orbit coupling, the gap in r²SCAN of a compound of Pb, Bi or Po can be far wider than the real one, as it is in PbTe and Bi₂Te₃.", "With spin–orbit coupling a gap in r²SCAN is usually too narrow, so it needn't be nearer the real one than the gap without."], "caution": "Some of these results are doubtful; see the notes after them.", "values": {"bulk_modulus_GPa": 78.1, "shear_modulus_GPa": 17.1, "young_modulus_GPa": 47.9, "poisson_ratio": 0.4, "elastically_stable": true, "elastic_constants_GPa": {"C11": 110, "C12": 49.2, "C13": 59.9, "C22": 127, "C23": 53.1, "C33": 149, "C44": 39.4, "C55": 29.8, "C66": 2.7, "C15": 7.8, "C25": -10.7, "C35": -7.8, "C46": -7.7}, "density_g_per_cm3": 7.18, "hydrostatic_bulk_modulus_GPa": 77.2, "bulk_modulus_bounds_GPa": [77.2, 79.0], "shear_modulus_bounds_GPa": [4.9, 29.3], "universal_anisotropy_index": 25, "bulk_over_shear_modulus": 4.56, "young_moduli_along_x_y_z_GPa": [72.8, 94.5, 107], "linear_compressibilities_along_x_y_z_per_TPa": [5.33, 4.65, 2.96], "longitudinal_sound_speed_km_per_s": 3.75, "transverse_sound_speed_km_per_s": 1.54, "mean_sound_speed_km_per_s": 1.75, "debye_temperature_K": 188, "minimum_lattice_thermal_conductivity_W_per_m_K": 0.5}, "structure": {"cell": {"a": 6.844, "b": 4.105, "c": 7.88, "beta": 106.61}, "sites": [["La", "2e", 0.1889, 0.25, 0.4151], ["Bi", "2e", 0.1869, 0.25, 0.9308], ["O", "2e", 0.0071, 0.25, 0.6341], ["O", "2e", 0.9786, 0.25, 0.1107], ["Se", "2e", 0.5573, 0.25, 0.753]], "relaxed_in": "r²SCAN", "starting_structure": "a calculated one from the Alexandria database"}, "ground_state": {"method": "r²SCAN", "program": "dft", "energy_above_hull_meV_per_atom": 48, "magnetic_order": "none"}, "notes_on_the_results": {"notes": ["The crystal is so anisotropic that its polycrystal's shear modulus, and what follows from that, is only a rough guide. The stiffness against a strain in the proportions ε₄ = 0.2, ε₆ = 1 is so near zero that a small error could make the crystal unstable.", "With so soft a strain, the shear modulus, and all that follows from that, is rough.", "The remaining notes are on the crystal's structure and ground state.", "The crystal lies 48 meV per atom above another structure of this formula, one from our own calculations in space group Cmcm."]}, "run_times": {"this_property": ["r²SCAN relaxation in a fixed cell for the elastic constants, 9 runs (10 atoms, 96 k-points): from 10 s (5 steps) to 21 s (6 steps) on 16 vCPUs (AMD EPYC), summing to 2.4 min."]}}